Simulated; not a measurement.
{"formula": "BaZn2P2", "space_group": "Pnma", "property": "Bader charges", "method": {"name": "r²SCAN, with Bader's analysis of the density", "program": "our DFT code", "known_error": "In our tests on over 100 crystals, our DFT code's and VASP's mean charges of an element differed by 0.01 e in the median, and by about 0.3 e at most, in perchlorates, where our DFT code's match a calculation with all the electrons."}, "notes": ["A Bader charge is not an oxidation state: in a salt it's usually smaller, and in an alloy it also counts how the atoms share the space.", "Our own script averages the atoms' charges, and gives any maximum of the density on a bond between two like atoms of a non-metal or metalloid to those atoms."], "caution": "The crystal's structure or ground state is in some doubt; see the notes after the results.", "structure": {"cell": {"a": 9.752, "b": 4.117, "c": 10.551}, "sites": [["Ba", "4c", 0.2469, 0.25, 0.1724], ["Zn", "4c", 0.0471, 0.25, 0.8828], ["Zn", "4c", 0.0996, 0.25, 0.4483], ["P", "4c", 0.3511, 0.25, 0.4587], ["P", "4c", 0.4799, 0.25, 0.8418]], "relaxed_in": "r²SCAN", "starting_structure": "a calculated one from the Open Quantum Materials Database"}, "values": {"mean_charges_e": {"Ba": 1.36, "Zn": 0.55, "P": -1.23}, "mean_basin_volumes_Å3": {"Ba": 25.2, "Zn": 14.3, "P": 26.0}}, "ground_state": {"method": "r²SCAN", "program": "our DFT code", "energy_above_hull_meV_per_atom": 0, "magnetic_order": "none"}, "notes_on_the_results": {"notes": ["The remaining notes are on the crystal's structure and ground state.", "Only estimates put some other structures of this formula higher, so one may still be lower. They rest partly on a stored DFT result in our DFT code's r²SCAN+rVV10, shifted by a fit to the scale of our DFT code's r²SCAN, and partly on a structure that a learned potential relaxed, and DFT didn't.", "At its size, the gap in r²SCAN is typically 20 to 40% too narrow, by our tests, and can be under half the real one."]}, "run_times": {"this_property": ["Our DFT code, r²SCAN single point with Bader charges (20 atoms, 96 k-points): 21 s on 4 vCPUs (AMD EPYC)."]}}